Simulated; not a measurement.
{"formula": "Ca12Ag6Al", "space_group": "Im-3", "property": "electric field gradients and quadrupole couplings", "method": {"name": "r²SCAN", "program": "dft", "known_error": "In our tests on 74 crystals, 83 quadrupole couplings of various elements lay typically 10% from the measured ones, and within 25% four times in five, though small ones can be far off."}, "notes": ["The gradients are for atoms at rest. Vzz is the tensor's principal value of largest size. A coupling is the size of eQVzz/h, for the isotope's tabulated quadrupole moment Q (Stone, IAEA, INDC(NDS)-0833, 2021)."], "caution": "Some of these results are doubtful; see the notes after them.", "structure": {"cell": {"a": 10.496}, "sites": [["Ca", "24g", 0, 0.1811, 0.2904], ["Ag", "12e", 0.1302, 0, 0.5], ["Al", "2a", 0, 0, 0]], "relaxed_in": "r²SCAN", "starting_structure": "a calculated one from the Alexandria database"}, "values": {"sites": {"Ca": {"Vzz_1e21_V_per_m2": 1.26, "asymmetry": 0.65, "Vzz_axis": "along ⟨100⟩", "isotope": "43Ca", "quadrupole_coupling_size_MHz": 1.24, "highest_NQR_line_MHz": 0.255}, "Ag": {"Vzz_1e21_V_per_m2": 7.36, "asymmetry": 0.36}, "Al": {"Vzz_1e21_V_per_m2": 0.0}}}, "ground_state": {"method": "r²SCAN", "program": "dft", "energy_above_hull_meV_per_atom": 52, "magnetic_order": "none"}, "notes_on_the_results": {"notes": ["At Ag, a coarser mesh of k-points may change the gradient by up to a quarter, or by 0.04 × 10²¹ V/m² where it is small."]}, "run_times": {"this_property": ["r²SCAN single point with electric field gradients, 2 runs (19 atoms): 7 s (7×7×7 k-mesh) and 21 s (6×6×6 k-mesh) on 16 vCPUs."]}}